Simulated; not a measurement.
{"formula": "MgTeO4", "space_group": "Pnc2", "property": "refractive index and optical absorption", "method": {"name": "r²SCAN by independent particles, moved to HSE06's gap, without excitons, local fields, phonons or spin–orbit coupling", "program": "dft", "known_error": "In our tests on 54 crystals with direct gaps over 1.2 eV, it missed the refractive index measured below the gap by 3% on average, while Abbe numbers were about a quarter too high, and absorption near the edge was often only half the measured."}, "notes": ["If p, d or f levels of Te form a band edge, spin–orbit coupling mixes them, which can brighten a weak or forbidden transition, though not one that parity forbids, and can shrink the spread between polarisations.", "The onsets share the error of HSE06's gap. In our tests on 150 semiconductors to which it gave 1 to 4 eV, HSE06 missed the measured gap by 0.3 eV on average, and was up to about 1 eV too narrow in ionic ones.", "The remaining notes are on the crystal's structure and ground state.", "The gap in r²SCAN is typically 20 to 30% too narrow, by our tests."], "values": {"refractive_index_at_long_wavelengths": 1.9, "electronic_permittivity": 3.62, "refractive_index_at_589_nm": 1.94, "refractive_index_at_589_nm_by_polarisation": {"along a": 1.95, "along b": 1.94, "along c": 1.93}, "birefringence_at_long_wavelengths": 0.024, "birefringence_at_589_nm": 0.018, "abbe_number": 30, "onset_of_direct_absorption_at_1_per_μm_eV": 3.6, "onset_above_band_gap_eV": 0.27, "onset_of_direct_absorption_at_10_per_μm_eV": 5.14, "direct_absorption_at_589_nm_per_μm": 0, "efficiency_of_an_ideal_solar_cell_0.5_μm_thick_by_direct_absorption_percent": 0.9}, "structure": {"cell": {"a": 5.125, "b": 4.612, "c": 5.567}, "sites": [["Mg", "2a", 0, 0, 0], ["Te", "2b", 0.5, 0, 0.3198], ["O", "4c", 0.1936, 0.2079, 0.2857], ["O", "4c", 0.3392, 0.743, 0.5562]], "relaxed_in": "r²SCAN", "starting_structure": "a calculated one from the Open Quantum Materials Database"}, "ground_state": {"method": "r²SCAN", "program": "dft", "energy_above_hull_meV_per_atom": 21, "magnetic_order": "none"}, "notes_on_the_results": {"notes": ["Every transition is moved up by 1.13 eV, which makes the least direct gap 3.33 eV, as in HSE06. That is also its band gap.", "The transition across r²SCAN's least direct gap, at Γ, is weak: its Kane energy 2|p|²/m is 0.03 eV, as a mean over polarisations (0.10 along a, 0.00 along b and 0.00 along c). The first transition at that point whose mean Kane energy is 1 eV or more lies 0.26 eV higher.", "Some polarisation reaches 1 per μm at 3.57 eV, and at 3.99 eV all of them do, a spread of 0.43 eV. By axis, it is first reached at 3.99 eV along a, 3.61 eV along b and 3.57 eV along c.", "Up to 10 eV, the mean ε₂, smoothed by 0.1 eV, has a peak of 2.2 at 6.9 eV.", "The remaining notes are on the crystal's structure and ground state.", "The crystal lies 21 meV per atom above another structure of this formula, one from the Materials Project in space group P2/c."]}, "run_times": {"this_property": ["HSE06 single point with band energies (12 atoms, 90 k-points, bands at 6 k-points): 23 s on 16 vCPUs (AMD EPYC).", "r²SCAN single point with independent-particle optics (12 atoms, 120 k-points, 60-point k-mesh for the optics, 82 bands, k·p interpolation between the k-points): 33 s on 4 vCPUs (AMD EPYC).", "r²SCAN single point with independent-particle optics (12 atoms, 120 k-points, 1 k-point for the optics, 17 empty bands): 16 s on 4 vCPUs (AMD EPYC).", "Together these used 9.4 vCPU-minutes."]}}